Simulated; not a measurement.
{"fragment": "F", "formula": "F", "face": "η₂-CuAl(001)", "about": "Part of a network of reactions for the thermal atomic layer deposition of CuAl on itself. The slab was cut from the crystal at rev-vdW-DF2's lattice (a = 12.064, b = 4.085, c = 6.914 Å), and is 11.3 Å thick, with its lowest 70% of atoms held and Al and Cu outermost. That cell is monoclinic, with β = 124.9°. In rev-vdW-DF2 it had the lowest surface energy of 43 endings of 6 low-index faces that aren't polar, each in its smallest cell, at chemical potentials midway between those of the film's equilibria with its two neighbouring solids. In rev-vdW-DF2's tests of this slab with Cl, CO and an adatom, a finer k-mesh than the energies' moved an energy of adsorption by up to 0.02 eV (1.6%), a wider cell (where the site was the same) by 0.01 eV (1.1%), and more held layers by 0.05 eV (3.6%), where the percentages are of those energies' mean size. The film is taken to be this form of the crystal, though it may grow in another, or be amorphous.", "method": "Plane-wave PAW DFT. rev-vdW-DF2 made the structures and vibrations, from starts that learned potentials proposed, and r²SCAN+rVV10, optB88-vdW and RPBE are single points on those structures. optB88-vdW is close kin to rev-vdW-DF2, so their agreement shows little, and RPBE has no dispersion, so it binds large fragments too weakly. A star marks what is adsorbed. Each fragment is alone in its cell on a clean face, where a film that grows is crowded and rough. Energies are electronic, with no zero-point energy unless they say so. The slab is Al60Cu55, with its lowest 80 atoms held, in a cell of 1.23 nm² by 27.5 Å, with a dipole correction. Its k-mesh is 2×2 shifted for structures and 3×3 shifted for energies, which are extrapolated from a Gaussian smearing of 0.2 eV. Each energy had a search for lower electronic states. rev-vdW-DF2's also tested for a magnet, and the other methods have spin only where it found one. Free molecules and solids were relaxed in rev-vdW-DF2 too, in cells and meshes of their own, and each method has one cutoff for them and the slab. Atoms count as bonded within 1.22 times the sum of their covalent radii plus 0.1 Å, and hollows of different stacking aren't told apart. Wavenumbers are with the slab held still, so by the reduced mass the stretch of a bond to one of its atoms is too low, by up to about half where that atom is much the lighter.", "search": "The learned potential PET-MAD relaxed 32 starts, which were made by docking it at random sites. Another learned potential relaxed 48 more starts. DFT relaxed 2 of the proposed structures.", "known_errors": ["Against 9 binding energies of H, O and small molecules on Ru, Rh and Ir, derived from measurements, the mean absolute error was 0.33 eV (29% of the mean size) in rev-vdW-DF2, 0.49 (43%) in r²SCAN+rVV10, 0.33 (29%) in optB88-vdW and 0.29 (25%) in RPBE. In rev-vdW-DF2, all of them were too strong. RPBE's error is mostly that of NH₃ and two alkanes, which it binds too weakly or not at all. In rev-vdW-DF2, 7 differences between them of over 0.2 eV (0.61 on average) were 25% off, and 100% had the right sign. So rev-vdW-DF2 missed our pass mark (0.2 eV and 25%, with differences under 50% off and 85% right in sign). Trends between faces are barely tested. No measured case had a halogen, a precursor or a large ligand, or was on Mo or a compound.", "A random 75 early fragments were searched again, about three times as hard and from another seed. In rev-vdW-DF2 that found a state over 0.1 eV lower (3% of a mean formation energy) in 6 of them, by at most 0.8 eV. The larger ones among them had had about 50 to 65 starts on PET-MAD, where later ones have 112."], "adsorption_energy_eV": {"reaction": "F(g) → F*", "unpaired_electrons_in_the_gas": 1, "rev-vdW-DF2": -5.81, "r²SCAN+rVV10": -5.66, "optB88-vdW": -5.85, "RPBE": -5.4, "range": "0.45 eV, 8% of their mean size (0.19 eV without RPBE)", "signs": "agree"}, "formation_energy_eV": {"reaction": "HF(g) → F* + 0.5 H2(g)", "rev-vdW-DF2": -1.92, "r²SCAN+rVV10": -1.99, "optB88-vdW": -2.06, "RPBE": -1.72, "range": "0.34 eV, 18% of their mean size (0.14 eV without RPBE)", "signs": "agree"}, "desorption": {"about": "Whole, by detailed balance with an ideal gas, assuming that every collision sticks with no barrier, on 15 sites a nm². It may react sooner. The adsorbate's atoms vibrate harmonically on a rigid slab, with imaginary modes and those under 50 cm⁻¹ raised to that, which understates the entropy of what is loosely bound.", "°C": [200, 300, 400], "rev-vdW-DF2_zero_point_change_on_adsorbing_eV": 0.05, "free_energy_of_adsorption_at_10_Pa_eV": {"rev-vdW-DF2": [-4.82, -4.62, -4.41], "r²SCAN+rVV10": [-4.67, -4.47, -4.26], "optB88-vdW": [-4.86, -4.66, -4.45], "RPBE": [-4.41, -4.21, -4.01]}, "log10_rate_constant_per_s": {"rev-vdW-DF2": [-47.1, -36.4, -28.9], "r²SCAN+rVV10": [-45.5, -35.1, -27.7], "optB88-vdW": [-47.5, -36.7, -29.2], "RPBE": [-42.7, -32.8, -25.8], "range": [4.8, 3.9, 3.4], "range_without_RPBE": [2.0, 1.6, 1.5]}}, "in_rev-vdW-DF2": {"bonded": "F to 1 Al", "bonds_to_the_slab_Å": {"F1–Al(s)": [1.69]}, "bader_charge_e": -0.9, "work_function_eV": {"clean": 4.09, "with_it": 4.51}, "largest_move_of_a_slab_atom_Å": 0.33, "wavenumbers_cm-1": "98 99 566", "poses_and_their_eV_above_it_on_the_structures_mesh": [["F to 1 Al", 0.0], ["F to 2 Al", 0.26]], "structure_Å": "F1 0.00 0.00 1.87; Al(s) -0.32 -0.55 0.31"}, "run_times": ["a search for a fragment's poses with the learned potential PET-MAD (116 atoms): 121 s on 16 vCPUs (Intel Xeon).", "relaxations with a learned potential, and not DFT (116 atoms): 5 s on one shared H100.", "rev-vdW-DF2 relaxation of a slab, 3 runs (115 to 116 atoms): 71 to 109 s each on 16 vCPUs (AMD EPYC, Intel Xeon).", "rev-vdW-DF2 single point on a slab, with a search for lower electronic states, 3 runs (115 to 116 atoms): 61 to 696 s each on 16 vCPUs (Intel Xeon).", "r²SCAN+rVV10 single point on a slab, with a search for lower electronic states, 2 runs (115 to 116 atoms): 171 to 344 s each on 16 vCPUs (AMD EPYC, Intel Xeon).", "optB88-vdW single point on a slab, with a search for lower electronic states, 2 runs (115 to 116 atoms): 62 to 266 s each on 16 vCPUs (AMD EPYC, Intel Xeon).", "RPBE single point on a slab, with a search for lower electronic states, 2 runs (115 to 116 atoms): 43 to 55 s each on 16 vCPUs (AMD EPYC).", "rev-vdW-DF2 force constants of an adsorbate by finite differences in the DFT code (116 atoms): 191 s on 16 vCPUs (Intel Xeon)."]}